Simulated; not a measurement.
{"formula": "K2ZnCoF6", "space_group": "Fm-3m", "property": "relaxed structure and formation energy", "method": {"name": "r²SCAN+U (U = 2.3 eV on Co)", "program": "dft", "known_error": "On oxides and halides with a U in our tests, it missed measured formation enthalpies by 0.03 eV per atom and volumes by 1% on average. Its competing phases and elements may have used any of our builds. Put on one zero, their energies agreed within 0.13 meV per atom in nine of ten, but about one magnetic run in fifty ended in another state."}, "notes": ["A learned potential took the relaxation's first steps, and DFT finished it. No distortion of lower symmetry was looked for, except any that an order of spins or orbitals brings, so the crystal may be unstable against one.", "The hull is built from a list of measured and predicted phases of these elements, in the same method. Most of those were relaxed by a learned potential and then loosely by DFT, which in a few left the potential's cell as it was.", "The energies of the metals with a U, and of O₂, F₂ and Cl₂, each have a shift that is fitted to measured formation enthalpies.", "In our tests on fluorides of Cr and Co, the method favoured the metal's higher valence by about 0.2 eV per metal atom, which bears on the energy above the hull.", "The formation energy is relative to bcc K, hcp Zn, Co's fitted energy and F₂'s fitted energy.", "Our list of phases has no other structure of this formula, so none was compared.", "Its gap is called direct or indirect in the zone of the magnetic cell, which is twice as large as the crystal's primitive cell and folds its bands.", "In our tests on five chlorides and bromides, the gap in r²SCAN with a U was up to 1.5 eV too narrow. We have tested no fluoride, whose gap may be several eV too narrow.", "r²SCAN+U can choose the wrong magnetic order, or give one to a crystal that really has none."], "caution": "Some of these results are doubtful; see the notes after them.", "structure": {"cell": {"a": 8.114}, "sites": [["K", "8c", 0.25, 0.25, 0.25], ["Zn", "4a", 0, 0, 0], ["Co", "4b", 0.5, 0.5, 0.5], ["F", "24e", 0.2491, 0, 0]], "relaxed_in": "r²SCAN+U (U = 2.3 eV on Co)", "before_relaxation": {"source": "a calculated one from the Alexandria database", "space_group": "Fm-3m", "cell": {"a": 8.251}, "sites": [["K", "8c", 0.25, 0.25, 0.25], ["Zn", "4a", 0, 0, 0], ["Co", "4b", 0.5, 0.5, 0.5], ["F", "24e", 0.2501, 0, 0]]}}, "values": {"formation_energy_eV_per_atom": -2.769, "energy_above_hull_meV_per_atom": 2, "band_gap_eV": 3.95, "gap_is_direct": false, "least_direct_gap_eV": 3.98, "density_g_per_cm3": 3.94, "volume_Å3_per_atom": 13.35, "magnetic_order": "antiferromagnetic", "kind_of_order_is_decided_in_this_method": true, "net_moment_μB_per_formula_unit": 0.0, "dimensions_of_bonding": 3, "is_polar": false, "nearest_neighbours_Å": {"Zn–F": 2.02, "Co–F": 2.04, "K–F": 2.87}, "neighbours": {"K": "12 F at 2.87 Å [KF₁₂ cuboctahedron]", "Zn": "6 F at 2.02 Å [ZnF₆ octahedron]", "Co": "6 F at 2.04 Å [CoF₆ octahedron]", "F": "1 Zn at 2.02 Å, 1 Co at 2.04 Å (Zn–F–Co 180°) and 4 K at 2.87 Å"}, "shortest_distances_of_other_pairs_Å": {"K–Zn": 3.51, "K–Co": 3.51}, "lowest_mixture_of_other_formulas": [{"formula": "KCoF3", "space_group": "Pm-3m", "share_of_atoms": 0.5, "formation_energy_eV_per_atom": -2.694, "structure_is_from": "the Materials Project"}, {"formula": "KZnF3", "space_group": "Pm-3m", "share_of_atoms": 0.5, "formation_energy_eV_per_atom": -2.848, "structure_is_from": "the Materials Project"}], "energy_above_that_mixture_meV_per_atom": 2}, "notes_on_the_results": {"notes": ["Through its 6 F, Zn shares corners with 6 Co. Through its 6 F, Co shares corners with 6 Zn. That count leaves out K.", "Occupations of the d shells' natural orbitals, out of 1 for each spin, with U = 2.3 eV on Co: Co, majority 1.00 × 5 and minority 1.00 × 2, 0.09 × 2, 0.03.", "The electrons with a U may settle in several states, and this is the lowest that a search found in this cell. The orbitals with a U have less symmetry than the starting structure, and the atoms were free to follow."]}, "run_times": {"relaxation_and_ground_state": ["The learned potential PET-OMat, first guess at the structure, which DFT may not use (10 atoms): 10 s on 4 vCPUs (AMD EPYC).", "r²SCAN+U single point, 3 runs (10 atoms, 4×4×4 k-mesh, spin-polarised): 13 to 29 s each on 4 vCPUs (Intel Xeon), summing to 62 s.", "r²SCAN+U search for the lowest filling of the orbitals, 3 runs (spin-polarised, light settings): from 13 s (20 atoms, 8 k-points) to 28 s (10 atoms, 16 k-points) on 4 vCPUs (Intel Xeon), summing to 61 s.", "r²SCAN+U single point, 10 runs: from 6 s (10 atoms, 4×4×4 k-mesh, light settings) to 32 s (20 atoms, 32 k-points, spin-polarised, light settings) on 4 vCPUs (Intel Xeon), summing to 2.8 min.", "r²SCAN+U relaxation, 3 runs (10 atoms, 4×4×4 k-mesh, spin-polarised): from 19 s (6 steps) to 30 s (4 steps) on 4 vCPUs (Intel Xeon), summing to 76 s.", "r²SCAN+U relaxation, 3 runs (spin-polarised, 2 steps): from 6 s (10 atoms, 7×7×7 k-mesh) to 31 s (20 atoms, 216 k-points) on 16 vCPUs, summing to 51 s.", "r²SCAN+U single point with band energies, 2 runs (20 atoms, 216 k-points, spin-polarised): 23 s (bands at 36 k-points) and 43 s (bands at 97 k-points) on 16 vCPUs (Intel Xeon).", "Together these used 56 vCPU-minutes."]}}